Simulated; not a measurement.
{"formula": "FeNi3", "space_group": "Pm-3m", "property": "relaxed structure and ground state", "method": {"name": "rVV10", "program": "VASP 6.6.1", "in_general": "The crystal is relaxed with density functional theory in VASP, a plane-wave PAW code, using rVV10, a nonlocal van der Waals functional, with spin. DFT starts from a learned potential's guess (PET-MAD or PET-OMat) where that lies near the starting structure, and from the starting structure too where the guess goes far. A few collinear magnetic orders are tried wherever a moment survives, and the relaxation keeps the starting symmetry unless such an order lowers it. All this is at 0 K, for perfectly ordered crystals, without zero-point energy, spin–orbit coupling or a Hubbard U. VASP gives the energies, forces and stresses, and our own optimiser moves the atoms and the cell, with the stress corrected for the finite cutoff.", "caveats": ["This functional's exchange is a GGA's, which makes a magnetic insulator's gap far too narrow, or closes it. In our test rev-vdW-DF2 gave NiCl₂ 1.0 eV, where HSE06 gave 4.2."]}, "notes": ["This functional's exchange is a GGA's, which makes a magnetic insulator's gap far too narrow, or closes it. In our test rev-vdW-DF2 gave NiCl₂ 1.0 eV, where HSE06 gave 4.2."], "values": {"volume_Å3_per_atom": 11.28, "density_g_per_cm3": 8.54, "formation_energy_eV_per_atom": -0.076, "band_gap_eV": 0.0, "magnetic_order": "ferromagnetic", "net_spin_moment_μB_per_formula_unit": 4.78, "largest_atomic_spin_moment_μB": 2.87}, "structure": {"cell": {"a": 3.56}, "sites": [["Fe", "1a", 0, 0, 0], ["Ni", "3c", 0, 0.5, 0.5]], "relaxed_in": "rVV10", "starting_structure": "a measured one from the Crystallography Open Database", "before_relaxation": {"space_group": "Pm-3m", "cell": {"a": 3.545}, "sites": [["Fe", "1a", 0, 0, 0], ["Ni", "3c", 0, 0.5, 0.5]]}}, "measured": ["Measured at an unlisted temperature: a = 3.545 Å (Ahmed and Bevan, Mineralogical Magazine, 1981; COD 9013941). The relaxed volume is 1.3% larger."], "notes_on_the_results": {"notes": ["Relaxed FeNi₃: space group Pm-3m, 4 atoms in the primitive cell, 11.28 Å³ per atom, 8.54 g/cm³", "Neighbours: Fe has 12 Ni at 2.52 Å [cuboctahedron]. Ni has 4 Fe at 2.52 Å and 8 Ni at 2.52 Å [cuboctahedron]. The shortest Fe–Fe distance is 3.56 Å.", "Formation energy: −0.076 eV per atom, from ferromagnetic bcc Fe (space group Im-3m) and ferromagnetic fcc Ni (space group Fm-3m).", "Magnetism: ferromagnetic, with a net moment of 4.78 μB per formula unit (μ₀M = 1.235 T). The moments within atomic spheres, whose radii are about 0.4 of each atom's shortest bond and so grow with it, are Fe 2.87, Ni 0.69 μB.", "This is the lowest state found from seven collinear starts. On the structure relaxed from parallel spins, rougher runs with fewer k-points give the states these energies in meV per Fe or Ni atom, by the share of Fe–Fe pairs that are opposed: parallel, 0; 1/6 at 3.56 Å, +34; 1/3 at 3.56 Å, +60; 2/3 at 3.56 Å, +65; all at 3.56 Å, +95. With each relaxed and with the full k-points, the best other state of short period lies 59 meV per Fe or Ni atom higher. An order that turns over less often, as with two layers up and two down, or unevenly, as with one spin in four, lies closer to parallel spins, at +34 meV per Fe or Ni atom in the rougher runs, but isn't counted as the best other state. The list leaves out the state without moments, which lies at +249.", "Band gap (rVV10): none, so it is a metal. The density of states at the Fermi level, averaged over about 0.1 eV, is 0.80 per eV per atom. Its spin polarisation is 61%, in favour of the minority spin."]}, "run_times": {"this_calculation": ["VASP, rVV10 single point, 11 runs: from 16 s (4 atoms, 686 k-points, spin-polarised, light settings) to 4.3 min (8 atoms, 486 k-points, spin-polarised) on 16 vCPUs, summing to 12 min.", "VASP, rVV10 single point (16 atoms, 256 k-points, spin-polarised, light settings): 2.9 min on 32 vCPUs (AMD EPYC).", "The learned potential PET-OMat, finite-difference Hessian to precondition DFT's relaxation, 3 runs: from 4 s (4 atoms) to 10 s (8 atoms) on 4 vCPUs (AMD EPYC), summing to 19 s.", "VASP, rVV10 relaxation, 3 runs (spin-polarised, 3 steps): from 1.8 min (4 atoms, 500 k-points) to 9.7 min (8 atoms, 486 k-points) on 16 vCPUs, summing to 15 min.", "VASP, rVV10 single point with band energies (4 atoms, 2,916 k-points, bands at 118 k-points, spin-polarised): 2.1 min on 16 vCPUs (AMD EPYC).", "Together these used 9.4 vCPU-hours."]}}